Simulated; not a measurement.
{"formula": "Ag3ReCl7", "space_group": "Cm", "property": "orbital make-up of the electronic states", "method": {"name": "r²SCAN+rVV10, with Löwdin's projections of the states", "program": "our DFT code", "known_error": "In our tests on 61 crystals, our DFT code and VASP agreed within 0.05 eV on a centre and 1 point on a share nine times in ten, but another choice of orbitals often changes a share by 10 to 60% of itself, and typically moves a centre by 0.1 eV, or by 0.3 for an early metal's d and 0.7 for a metal's p."}, "notes": ["Our DFT code projects the states on free atoms' orbitals, made orthogonal by Löwdin's method, and our own script averages over energy, so counts and shares are approximate.", "A shell's centre is the mean energy of the middle 80% of its filled states, over all its element's atoms, and its marks are the means around their 10% and 90% points. Its count includes its share of the bonds, so a formally empty shell has one too.", "Energies are from the valence-band top, and states are counted down to −12 eV, or −17 for Cl 3p. A shell may have gaps between its marks, so its centre is a mean and needn't be a level. Weight in a distant band can pull a mark far out, and the centre too.", "The shares of the highest filled and the lowest empty state are means over any states that are degenerate with them. Those within 0.3 eV can differ, since a flatter band nearby can outweigh that state.", "The rest of the states lies in shells that aren't named, such as most elements' outer s, or in no orbital, as between the atoms. Most metals' empty p shells aren't projected on, so their neighbours' counts and shares take in part of that weight.", "These states are calculated without spin–orbit coupling, which would split Re 5d.", "The remaining notes are on the crystal's structure and ground state.", "Without a U, the gap in r²SCAN+rVV10 of a compound with moments on an open d shell can be several times too narrow.", "With spin–orbit coupling a gap in r²SCAN+rVV10 is usually too narrow, so it needn't be nearer the real one than the gap without.", "The magnetic orders were compared without spin–orbit coupling, which is strong on Re, and can change which is lowest.", "r²SCAN+rVV10 can choose the wrong magnetic order, or give one to a crystal that really has none."], "caution": "The crystal's structure or ground state is in some doubt; see the notes after the results.", "structure": {"cell": {"a": 11.182, "b": 7.059, "c": 7.835, "beta": 121.66}, "sites": [["Ag", "2a", 0, 0, 0], ["Ag", "4b", -0.0482, 0.205, 0.4196], ["Re", "2a", 0.6024, 0, -0.1057], ["Cl", "2a", 0.1203, 0, 0.3684], ["Cl", "2a", 0.5772, 0, 0.167], ["Cl", "2a", 0.6293, 0, 0.6119], ["Cl", "4b", -0.0748, 0.2623, 0.7262], ["Cl", "4b", 0.2712, 0.2572, 0.038]], "relaxed_in": "r²SCAN+rVV10", "starting_structure": "a calculated one from the Alexandria database"}, "values": {"filled_shells": {"Ag 4d": {"electrons_per_atom": 9.9, "centre_eV": -2.12, "lower_mark_eV": -3.8, "upper_mark_eV": -0.8}, "Re 5d": {"electrons_per_atom": 5.0, "centre_eV": -3.15, "lower_mark_eV": -5.3, "upper_mark_eV": -0.2}, "Cl 3p": {"electrons_per_atom": 5.4, "centre_eV": -3.13, "lower_mark_eV": -5.1, "upper_mark_eV": -0.8}}, "shares_within_0.3_eV_of_the_valence_band_top_percent": {"Cl 3p": 45, "Re 5d": 35, "Ag 4d": 17, "the rest": 3}, "shares_within_0.3_eV_of_the_conduction_band_bottom_percent": {"Re 5d": 73, "Cl 3p": 19, "Ag 4d": 1, "the rest": 8}, "shares_of_the_highest_filled_state_percent": {"Cl 3p": 46, "Re 5d": 29, "Ag 4d": 22, "the rest": 3}, "shares_of_the_lowest_empty_state_percent": {"Re 5d": 71, "Cl 3p": 14, "Ag 4d": 1, "the rest": 14}}, "ground_state": {"method": "r²SCAN+rVV10", "program": "our DFT code", "energy_above_hull_meV_per_atom": 55, "magnetic_order": "antiferromagnetic"}, "notes_on_the_results": {"notes": ["The remaining notes are on the crystal's structure and ground state.", "The crystal's relaxation moved far from the starting structure."]}, "run_times": {"this_property": ["Our DFT code, r²SCAN+rVV10 single point with density of states (22 atoms, 48 k-points, 432-point k-mesh for the density of states, spin-polarised): 19 min on 16 vCPUs (Intel Xeon)."]}}